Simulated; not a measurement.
{"formula": "CaMg5As4", "space_group": "P-3m1", "property": "lattice thermal conductivity", "of": {"temperature_K": 600}, "method": {"name": "the phonons' Boltzmann equation with three-phonon, four-phonon and isotope scattering, and wave-like tunnelling between branches, on forces from r²SCAN", "program": "The DFT code, phono3py 4.13 and FourPhonon 1.3, with our own scripts for the force constants", "known_error": "In our test of r²SCAN near 300 K on 7 crystals with such strongly damped phonons, it was typically a factor of 1.4 from the measured value, and mostly too low."}, "notes": ["Ca and Mg are ordered here on sites with like surroundings, over which a real sample may mix them at random. The conductivity is the ordered model's. Scattering by disorder is left out, so the disordered alloy's may be several times lower, above all where it mixes unlike masses.", "The conductivity is a mean over directions, for the perfect lattice as it is at 0 K, whether or not that survives to this temperature.", "The force constants were fitted to the forces in 96 randomly displaced supercells, with Born charges found by perturbation theory with r²SCAN.", "The strongest bonds set the cubic forces' share, which says little of a loosely held atom.", "The carriers' medians are weighted by the heat that each mode carries, and that of the free path needn't be the product of the other two. These medians follow whichever modes still carry the heat, so more scattering can raise them.", "Branches are counted from the lowest at each wavevector.", "The phonons' mesh has 845 wavevectors, and a listed mode's share of the heat is that of all its equivalent wavevectors together. The modes nearest Γ also stand for the longer waves that the mesh misses, so their shares, and those of the lowest frequencies, depend on the mesh. The four-phonon rates are sampled at random, so the lifetime and share of a mode that is scattered mostly that way can be far off.", "Tunnelling between branches is in the conductivity, and is left out of the shares of the heat and of the medians.", "An element's sites are numbered in the order in which the structure lists them.", "Wavevectors q are in the reciprocal axes of the conventional cell.", "The remaining notes are on the crystal's structure and ground state.", "The gap in r²SCAN is typically 20 to 30% too narrow, by our tests."], "caution": "Some of these results are doubtful; see the notes after them.", "structure": {"cell": {"a": 4.304, "c": 13.853}, "sites": [["Ca", "1a", 0, 0, 0], ["Mg", "1b", 0, 0, 0.5], ["Mg", "2d", "1/3", "2/3", 0.1895], ["Mg", "2d", "1/3", "2/3", 0.6726], ["As", "2d", "1/3", "2/3", 0.3873], ["As", "2d", "1/3", "2/3", 0.8703]], "relaxed_in": "r²SCAN", "starting_structure": "a calculated one, made by putting other elements into a structure from the Materials Project or the Crystallography Open Database and relaxing it with the learned potential PET-OMat"}, "values": {"conductivity_W_per_m_K": 1.1, "conductivity_by_axis_W_per_m_K": {"a": 1.2, "b": 1.2, "c": 1.1}, "isotopically_pure_conductivity_W_per_m_K": 1.1, "conductivity_in_100_nm_grains_W_per_m_K": 1.0, "conductivity_by_axis_within_one_100_nm_grain_W_per_m_K": {"a": 1.0, "b": 1.0, "c": 0.94}, "frequency_below_which_heat_is_carried_in_100_nm_grains_cm-1": {"50%": 78, "90%": 215}, "percent_of_heat_by_the_lowest_three_branches_in_100_nm_grains": 43, "lattice_thermal_diffusivity_mm2_per_s": 0.62, "isochoric_heat_capacity_MJ_per_m3_K": 1.83, "heat_carriers": {"median_free_path_nm": 5.0, "median_speed_km_per_s": 2.8, "median_lifetime_ps": 1.7, "percent_of_heat_capacity_that_carries_half_the_heat": 1.2}, "frequency_below_which_heat_is_carried_cm-1": {"50%": 67, "90%": 174}, "percent_of_heat_by_frequency_cm-1": {"0 to 50": 40, "50 to 100": 30, "100 to 150": 18, "150 to 200": 3, "200 to 250": 3, "250 to 300": 2, "over 300": 4}, "percent_of_heat_by_branch": {"1": 15, "2": 19, "3": 18, "4": 11, "5": 8, "6": 5, "7 to 30": 25}, "modes_that_carry_the_most_heat": [{"branch": 1, "at": "q = (1/13, 0, 1/5)", "equivalent_wavevectors": 6, "frequency_cm-1": 28, "speed_km_per_s": 3.2, "lifetime_ps": 32, "percent_of_heat": 8.1}, {"branch": 2, "at": "q = (1/13, 0, 1/5)", "equivalent_wavevectors": 6, "frequency_cm-1": 29, "speed_km_per_s": 3.3, "lifetime_ps": 24, "percent_of_heat": 6.1}, {"branch": 3, "at": "q = (1/13, 0, 0)", "equivalent_wavevectors": 6, "frequency_cm-1": 38, "speed_km_per_s": 5.5, "lifetime_ps": 5.7, "percent_of_heat": 5.2}, {"branch": 3, "at": "q = (0, 0, 1/5)", "equivalent_wavevectors": 2, "frequency_cm-1": 26, "speed_km_per_s": 5.3, "lifetime_ps": 19, "percent_of_heat": 3.6}, {"branch": 3, "at": "q = (0, 1/13, 1/5)", "equivalent_wavevectors": 6, "frequency_cm-1": 47, "speed_km_per_s": 5.5, "lifetime_ps": 3.8, "percent_of_heat": 2.7}, {"branch": 2, "at": "q = (0, 1/13, 2/5)", "equivalent_wavevectors": 6, "frequency_cm-1": 40, "speed_km_per_s": 3.2, "lifetime_ps": 11, "percent_of_heat": 2.1}, {"branch": 2, "at": "q = (1/13, 1/13, 0)", "equivalent_wavevectors": 6, "frequency_cm-1": 41, "speed_km_per_s": 3.3, "lifetime_ps": 7.7, "percent_of_heat": 1.7}, {"branch": 1, "at": "q = (1/13, 0, 0)", "equivalent_wavevectors": 6, "frequency_cm-1": 21, "speed_km_per_s": 3.0, "lifetime_ps": 5.9, "percent_of_heat": 1.6}], "heat_capacity_weighted_anharmonic_linewidth_percent_of_frequency": 7.4, "that_linewidth_without_four_phonon_scattering_percent": 4.5, "cubic_forces_at_classical_thermal_displacements_percent_of_harmonic": 28, "four_phonon_percent_of_heat_carrying_phonons_scattering": 24, "tunnelling_percent_of_conductivity": 24}, "ground_state": {"method": "r²SCAN", "program": "dft", "energy_above_hull_meV_per_atom": 17, "magnetic_order": "none"}, "notes_on_the_results": {"notes": ["The conductivity would be 31% higher without four-phonon scattering, and unchanged in the relaxation-time approximation.", "Our own correction for the longest sound waves, which phono3py's mesh samples poorly, gives 9% of the conductivity.", "The grains' walls are taken to scatter every phonon. The conductivity in grains includes 0.27 W/(m K) of tunnelling, which was calculated again with the walls' scattering added to the modes' widths. The values by axis within one grain include tunnelling.", "Tunnelling isn't calculated again for the mean values without four-phonon scattering and with one isotope of each element, but is held at 0.27 W/(m K).", "By the fitted force constants, the lowest optical mode at Γ is 63 cm⁻¹, moving the atoms mostly perpendicular to c, with 77% of its kinetic energy on As (47% on As1 and 29% on As2) and 23% on Mg (13% on Mg3 and 11% on Mg2); and the lowest mode of the waves that double the cell, at A, is 32 cm⁻¹, moving the atoms mostly perpendicular to c, with 67% of its kinetic energy on As (45% on As2 and 22% on As1), 20% on Mg (13% on Mg2) and 13% on Ca. Under 40 cm⁻¹ the fit can be off by tens of cm⁻¹, and can hide a weak instability. A mode can be low because its atoms are heavy, so these shares needn't show which atom is held most loosely.", "At 600 K its phonons are strongly damped. Heat then also shifts their frequencies, which is left out, and can change the value by a third or more.", "A separate calculation of its harmonic spectrum, by frozen waves, found no imaginary mode at its own wavevectors."]}, "run_times": {"this_property": ["Drawing of randomly displaced supercells: 1 s on 4 vCPUs (AMD EPYC).", "r²SCAN single point, 90 runs: from 8 s (30 atoms, 16 k-points) to 31 s (50 atoms, 24 k-points) on 16 vCPUs, summing to 20 min.", "r²SCAN single point, 10 runs (50 atoms, 4 k-points): 14 to 25 s each on 4 vCPUs (AMD EPYC), summing to 3.6 min.", "r²SCAN DFPT permittivity and Born charges with their ground state (10 atoms, 98 k-points, 243-point k-mesh for the density and further k-points of its own for the field's response): 26 s on 16 vCPUs (AMD EPYC).", "phono3py and FourPhonon, phonon Boltzmann transport with three-phonon scattering and randomly sampled four-phonon processes, after a fit of force constants to given forces (10 atoms, 845 three-phonon q-points): 4.6 min on 16 vCPUs (AMD EPYC).", "Together these used 6.8 vCPU-hours."]}}